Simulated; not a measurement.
{"defect": "interstitial O", "place": "0.2 Å into the monolayer MoS₂ from interface 1, monolayer MoS₂ under amorphous SiO₂", "stack": "amorphous SiO₂ on monolayer MoS₂", "series": ["interstitial O in a stack of amorphous SiO₂ on monolayer MoS₂, by its depth at interface 1, monolayer MoS₂ under amorphous SiO₂"], "model": "The clean cell has 183 atoms and is 12.7 × 11.0 Å in the plane. It repeats 6 Å of monolayer MoS₂ and 16 Å of amorphous SiO₂, with no vacuum. The periodic stack alternates unstrained monolayer MoS₂ with amorphous SiO₂, whose outermost O atoms are 14 Å apart, across van der Waals gaps. The oxide's faces have 2.9 hydroxyl groups per nm². The oxide was melted and quenched alone, between flat walls, on the learned potential NEP89, and then annealed on the learned potential PET-MAD, while a restraint kept the film from polarising along the normal. This one was chosen from 8 that r²SCAN+rVV10 relaxed, by their energies, gaps, built-in fields and odd coordinations. r²SCAN+rVV10 aged it by keeping whichever of 84 local disturbances lowered it, and relaxed its atoms and its period. It is one model of many possible local structures.", "method": "Plane-wave PAW DFT in our DFT code, with waves that fade out about a cutoff of 510 eV and end at 561, the one k-point (¼, ¼, ¼) and 0.01 eV of Gaussian smearing. The meta-GGA r²SCAN and the screened hybrid HSE06 each relaxed all the atoms, at a fixed lattice. In this stack r²SCAN has rVV10 and HSE06 has D3(BJ), and the others have no dispersion. In the model that corrects for periodic images, the sheet has its bulk crystal's permittivities over one layer's spacing, and a further 0.6 Å of vacuum, with smoothed edges, parts it from the insulator on each side. That width was fitted to the far atoms' potentials in 58 charged states of such stacks with glasses, and in five with h-BN. The learned potential PET-MAD, which knows no charge, relaxed 76 starts near this site and proposed 31 forms. Rough neutral single points, and then the relaxed states' orbitals, suggested which charges could be stable with the Fermi level between about -1.6 and 3.7 eV on HSE06's scale below. No charge past ±4 was tried, nor past ±2 in a cell that differs from the clean one only by an O atom or an added H. r²SCAN relaxed the likeliest forms, and some that were built by rule, with the charge +1, 0, −1 or −2. In each charge that it held, it also relaxed any new form among the lowest two that another learned potential found from those forms and 32 or more distortions. That search had two rounds, whose starts and forms are counted together, repeats included. The second had more and other distortions, and handed up to twice as many forms to r²SCAN. In the end, in the model of the images, one Gaussian and its dipole were replaced, unless that gave a lower energy, by three Gaussian charges of either sign, at the defect's centre and 4 Å above and below it, which add up to its own and are fitted to the far atoms' potential. The forms were then ranked again. HSE06 relaxed the lowest of them and further starts, with the charge +1, 0, −1 or −2. Each charge's lowest state was then solved again, in every functional, with a free spin and a search for lower electronic states. A charge counts only if it stays at the defect. Its periodic images are removed by this study's own solution of Komsa and Pasquarello's model, with a Gaussian charge and a fitted dipole between layers of calculated permittivity, lined up at the far atoms. As a check, HSE06 relaxed each state again in a cell of twice the area, without that search. A layer's band edges are calculated apart, in the same functional on a k-mesh, and lined up by the potential at its inner atoms. They are the bulk material's, and lack a thin layer's confinement, though a monolayer's are those of the lone sheet. A crystal's have r²SCAN's shift from spin–orbit coupling, which nothing else has, and a glass's lie in the tails of its bands. No energy has vibrations or temperature.", "known_errors": "Against 10 measured levels of dangling bonds at Si and SiC under SiO₂, HSE06 was 0.58 eV off on average (28% of the gap). That failed our check, as it did no better between like cases than predicting no change. On Si its +1/0 levels were on average 0.31 eV too low (28%), and its 0/−1 levels 0.13 eV too high (12%). On SiC those of a C adatom over a second-layer C, which may not be the measured centre, were 2.01 eV too high (62%). Against 46 measured levels of main-group defects in bulk crystals, placed in the middle of such stacks' channels, HSE06 gave a value for 43, and was 0.13 eV off on average (7% of the gap). That missed our marks, but beat predicting no change between like cases. Against 24 measured levels of transition metals placed likewise, HSE06 was 0.18 eV off on average (13% of the gap). That passed our check. Against 9 measured levels in insulators, which are less surely assigned, HSE06 gave a value for 7, and was 0.54 eV off on average (8% of the insulator's calculated gap), mostly too low. That missed our marks, but beat predicting no change between like cases. Against 36 measured valence offsets at insulators, HSE06 was 0.73 eV off on average (36% of their size), mostly too low. That missed our marks, but beat predicting no change between like cases. HSE06's isotropic hyperfine couplings were a median of 22% from 9 measured ones. That missed our marks, but beat predicting no change between like cases. This stack's HSE06 barrier for holes from MoS₂ into amorphous SiO₂, as a mean over its interfaces, is 1.17 eV (30%) under one laboratory's measurement. A 4×4 k-mesh moved r²SCAN's formation energies of seven defects by up to 0.03 eV (about 1%) in a stack on Si that is 12 Å wide, and a Si vacancy's by 0.18 eV (about 5%) in one of 11 Å. The search for forms had one round unless the method says two, and it can miss a lower one, above all in a glass. After one round, a harder search put some charge over 0.1 eV lower in r²SCAN in 18 of 70 random defects, by 0.55 eV on average (19% of those formation energies) and up to 1.3. After two, a third round did so in 8 of 50 others, by 0.47 eV on average (23% of those formation energies) and up to 1.0. A state with fewer than two unpaired electrons had our DFT code's light search for lower electronic states, and its standard one lowered none of 180 such states. In 139 defects, VASP's r²SCAN levels on the same structures differed by 0.02 eV on average (0.8% of the first layer's HSE06 gap).", "notes": ["In HSE06's charge −2 the whole sheet has slid along the film, as only so small a cell allows. That is in its energy.", "In a cell of twice the area, charge −1 didn't stay at the defect or gave no result, so it may be bound only by the small cell.", "At a level outside the gap of monolayer MoS₂, one of the two charges would in time give its carrier to those bands. It stays at the defect here, since this thin cell's gap is wider or its own atoms hold it."], "conventions": "Edges, levels and orbitals count from each functional's own valence edge of monolayer MoS₂, where that layer comes nearest to the defect. A formation energy has the Fermi level there, and exchanges atoms with O₂ molecules. Atoms keep their numbers in the clean stack. The near atoms' places count from the defect's centre, with z across the layers. Each is at its periodic image nearest that, so a bond may cross the cell's edge. An IAO charge is an atom's charge in our DFT code's intrinsic atomic orbitals. A distortion leaves out any shift of the whole sheet against the film.", "band_edges_eV": {"HSE06": {"monolayer MoS₂": {"valence": 0.0, "conduction": 2.12}, "amorphous SiO₂": {"valence": -2.7, "conduction": 4.77}}, "HISS": {"monolayer MoS₂": {"valence": 0.0, "conduction": 2.14}, "amorphous SiO₂": {"valence": -3.33, "conduction": 5.21}}, "TASK": {"monolayer MoS₂": {"valence": 0.0, "conduction": 1.76}, "amorphous SiO₂": {"valence": -2.31, "conduction": 6.18}}, "r²SCAN": {"monolayer MoS₂": {"valence": 0.0, "conduction": 1.73}, "amorphous SiO₂": {"valence": -2.07, "conduction": 4.18}}}, "lowest held charges as the Fermi level rises through the gap of monolayer MoS₂": {"HSE06": ["0"], "HISS": ["0"], "TASK": ["0"], "r²SCAN": ["0"]}, "charge_transition_levels": [{"charges": "0/−1", "eV": {"HSE06": 2.3, "r²SCAN": 2.03}, "against monolayer MoS₂": {"over the conduction edge": ["HSE06", "r²SCAN"]}, "in_HSE06": {"both_charges_can_be_the_lowest": true, "mass_weighted_distortion_angstrom_root_u": 3.6, "note_on_the_distortion": "Its largest move is H178's, about 5 Å from the defect, and may be a rearrangement of the stack's own. The atoms within 5 Å of the defect give 2.4 Å√u.", "from the edges of monolayer MoS₂, eV": {"over_valence": 2.3, "under_conduction": -0.18}, "from the edges of amorphous SiO₂, eV": {"over_valence": 5.0, "under_conduction": 2.48}, "at the fixed atoms of charge −1": {"vertical_level_eV": 1.86, "relaxation_energy_eV": 0.43}}}, {"charges": "−1/−2", "eV": {"HSE06": 2.62, "r²SCAN": 2.27}, "against monolayer MoS₂": {"over the conduction edge": ["HSE06", "r²SCAN"]}, "in_HSE06": {"both_charges_can_be_the_lowest": true, "mass_weighted_distortion_angstrom_root_u": 2.8, "note_on_the_distortion": "Its largest move is H183's, about 12 Å from the defect, and may be a rearrangement of the stack's own. The atoms within 5 Å of the defect give 1.8 Å√u.", "from the edges of monolayer MoS₂, eV": {"over_valence": 2.62, "under_conduction": -0.5}, "from the edges of amorphous SiO₂, eV": {"over_valence": 5.32, "under_conduction": 2.15}, "at the fixed atoms of charge −2": {"vertical_level_eV": 2.38, "relaxation_energy_eV": 0.25}}}], "U = E(q+1) + E(q−1) − 2E(q), in eV, by q": {"−1": {"HSE06": 0.33, "r²SCAN": 0.24}}, "charge_states": [{"charge": "0", "formation_energy_eV": {"HSE06": -0.74, "HISS": -0.56, "r²SCAN": -0.78}, "in_HSE06": {"net_spin_moment_mu_B": 0, "atoms": [{"atom": "O184", "bonds_angstrom": {"S13": 1.475}, "iao_charge": -0.86}], "new_bonds_angstrom": {"S13–O184": 1.48}, "largest_move_of_a_host_atom_angstrom": {"within 5 Å": 0.33, "beyond": 1.48}, "included_correction_for_periodic_images_eV": -0.01, "near_atoms_angstrom": {"O184": [0.0, 0.0, 0.0], "S13": [0.02, -0.05, -1.47], "H177": [-1.34, 0.73, 1.14], "O93": [-2.1, 0.81, 1.75], "O124": [-2.25, -1.86, 1.69], "S15": [-1.56, 2.69, -1.38], "S27": [1.62, 2.69, -1.37], "S43": [-3.14, -0.07, -1.38], "Mo26": [0.03, 1.81, -2.93], "Mo12": [-1.57, -1.0, -2.93], "Mo23": [1.65, -0.99, -2.91], "S24": [3.21, -0.07, -1.36], "S4": [-1.55, -2.81, -1.39], "S10": [1.62, -2.81, -1.37], "Si60": [-2.35, -0.54, 2.63], "O149": [0.12, -3.08, 1.92], "O156": [-1.22, -0.7, 3.77]}}, "change of HSE06's formation energy in a cell of twice the area, eV": -0.02, "higher_forms_without_the_electronic_search": {"r²SCAN": [{"eV_higher": 2.55, "net_spin_moment_mu_B": 0, "new_bonds_angstrom": {"Si71–O184": 1.64, "O106–O184": 1.47}, "broken_bonds_angstrom": {"Si71–O106": 2.62}}, {"eV_higher": 2.61, "net_spin_moment_mu_B": 0, "new_bonds_angstrom": {"Si67–O184": 1.67, "O106–O184": 1.47}, "broken_bonds_angstrom": {"Si67–O106": 2.41}}, {"eV_higher": 2.68, "net_spin_moment_mu_B": 0, "new_bonds_angstrom": {"Si71–O184": 1.65, "O106–O184": 1.49}}, {"eV_higher": 2.9, "net_spin_moment_mu_B": 0, "new_bonds_angstrom": {"Si80–O184": 1.65, "O130–O184": 1.48}, "broken_bonds_angstrom": {"Si80–O130": 2.32}}]}}, {"charge": "−1", "formation_energy_eV": {"HSE06": 1.56, "r²SCAN": 1.25}, "in_HSE06": {"net_spin_moment_mu_B": 1, "atoms": [{"atom": "O184", "bonds_angstrom": {"S13": 1.485}, "iao_charge": -0.87}, {"atom": "Mo12", "bonds_angstrom": {"S13": 2.315, "S14": 2.383, "S44": 2.402, "S4": 2.405, "S43": 2.415, "S5": 2.42}, "iao_charge": 0.33, "iao_charge_in_the_clean_stack": 0.41}], "new_bonds_angstrom": {"S13–O184": 1.48}, "largest_move_of_a_host_atom_angstrom": {"within 5 Å": 0.41, "beyond": 1.46}, "hirshfeld_spins": {"Mo12": 0.41, "Mo42": 0.16, "Mo41": 0.09, "Mo32": 0.08}, "hyperfine_couplings_MHz": [{"atom": "S13", "isotope": "S-33", "isotropic": 63.3, "principal_values": [61.7, 63.4, 64.6]}, {"atom": "Mo12", "isotope": "Mo-95", "isotropic": 8.5, "principal_values": [-16.8, 9.8, 32.3]}, {"atom": "Mo32", "isotope": "Mo-95", "isotropic": 10.0, "principal_values": [6.3, 7.7, 15.9]}, {"atom": "O184", "isotope": "O-17", "isotropic": -6.6, "principal_values": [-15.6, -2.6, -1.6]}], "localised_orbitals": [{"eV": 2.06, "spin": "up", "filling": 1.0, "share_on_the_near_atoms": 0.4, "largest_shares": {"Mo12": 0.23, "Mo42": 0.13, "Mo41": 0.1, "Mo32": 0.04}}], "included_correction_for_periodic_images_eV": 0.15, "near_atoms_angstrom": {"O184": [0.02, 0.1, 0.06], "S13": [0.0, 0.01, -1.42], "H177": [-1.32, 0.72, 1.1], "O93": [-2.07, 0.82, 1.73], "O124": [-2.26, -1.84, 1.74], "Mo12": [-1.52, -0.9, -2.91], "S27": [1.57, 2.73, -1.38], "S24": [3.16, -0.03, -1.38], "S15": [-1.61, 2.71, -1.39], "Mo23": [1.58, -0.94, -2.92], "Mo26": [-0.02, 1.82, -2.94], "S10": [1.55, -2.78, -1.38], "S43": [-3.21, -0.06, -1.41], "S4": [-1.63, -2.78, -1.41], "Si60": [-2.34, -0.5, 2.63], "O149": [0.11, -3.08, 1.93], "O156": [-1.19, -0.64, 3.77], "S14": [0.02, 0.0, -4.49], "S44": [-3.19, -0.06, -4.43], "S5": [-1.62, -2.77, -4.45]}}}, {"charge": "−2", "formation_energy_eV": {"HSE06": 4.18, "r²SCAN": 3.51}, "in_HSE06": {"net_spin_moment_mu_B": 0, "atoms": [{"atom": "O184", "bonds_angstrom": {"S13": 1.5}, "iao_charge": -0.89}], "new_bonds_angstrom": {"S13–O184": 1.5}, "largest_move_of_a_host_atom_angstrom": {"within 5 Å": 0.57, "beyond": 1.56}, "localised_orbitals": [{"eV": 2.71, "spin": "up", "filling": 1.0, "share_on_the_near_atoms": 0.41, "largest_shares": {"Mo12": 0.18, "Mo42": 0.1, "Mo41": 0.08, "S13": 0.05}}, {"eV": 2.71, "spin": "down", "filling": 1.0, "share_on_the_near_atoms": 0.41, "largest_shares": {"Mo12": 0.17, "Mo41": 0.1, "Mo42": 0.08, "S13": 0.05}}], "included_correction_for_periodic_images_eV": 0.37, "near_atoms_angstrom": {"O184": [-0.02, 0.21, 0.14], "S13": [-0.05, 0.09, -1.36], "H177": [-1.3, 0.71, 1.08], "O93": [-2.05, 0.81, 1.73], "Mo12": [-1.49, -0.78, -2.92], "Mo23": [1.46, -0.84, -2.94], "S10": [1.49, -2.71, -1.41], "S24": [3.09, 0.04, -1.41], "O124": [-2.25, -1.86, 1.74], "Mo26": [-0.08, 1.82, -2.95], "S27": [1.5, 2.79, -1.42], "S4": [-1.71, -2.7, -1.44], "Si60": [-2.32, -0.5, 2.62], "S15": [-1.67, 2.78, -1.41], "S43": [-3.27, -0.02, -1.44], "O149": [0.12, -3.1, 1.92], "O156": [-1.17, -0.64, 3.77]}}, "change of HSE06's formation energy in a cell of twice the area, eV": 0.13, "higher_forms_without_the_electronic_search": {"r²SCAN": [{"eV_higher": 0.18, "net_spin_moment_mu_B": 0, "new_bonds_angstrom": {"Si56–O184": 1.74, "O93–H179": 1.04, "H177–O184": 0.96}, "broken_bonds_angstrom": {"O93–H177": 2.9, "O95–H179": 1.5}}]}}], "to_add_to_HSE06's_formation_energies_eV": {"with O from amorphous SiO₂ that is in equilibrium with the element Si": 4.3}, "charges_tried_and_not_held": {"HSE06": {"+1": "a hole lay in the stack's own filled states, wholly or in part"}, "HISS": {"−1": "the charge or a change of bonds went elsewhere in the stack", "−2": "the charge or a change of bonds went elsewhere in the stack"}, "TASK": {"−1": "an electron lay in the stack's own empty states, wholly or in part"}, "r²SCAN": {"+1": "a hole lay in the stack's own filled states, wholly or in part"}}, "agreement_of_the_functionals": {"levels_that_all_put_on_the_same_side_of_each_edge": "2 of 2", "largest_spread_of_a_level": "0.35 eV, or 17% of HSE06's gap of monolayer MoS₂", "values_of_U_of_one_sign": "1 of 1", "formation_energies_of_one_sign": "3 of 3"}, "run_times": ["r²SCAN relaxation in our DFT code (183 atoms): 63 s on 16 vCPUs (AMD EPYC).", "search of the defect's forms with the learned potential PET-MAD, 2 runs (184 atoms): 335 to 364 s each on 16 vCPUs (AMD EPYC).", "r²SCAN single point with a search for lower states in our DFT code (183 atoms): 199 s on 16 vCPUs (AMD EPYC).", "r²SCAN rough single points on the proposed forms in our DFT code, 8 runs (184 atoms): 79 to 132 s each on 16 vCPUs (AMD EPYC 9755, Intel Xeon Platinum 8488C).", "r²SCAN relaxation in our DFT code, 15 runs (183 to 184 atoms): 13 to 31 s each on one H100.", "relaxations with a learned potential, and not DFT, 6 runs (184 atoms): 6 to 22 s each on one shared H100.", "r²SCAN single point with a search for lower states in our DFT code, 3 runs (184 atoms): 16 to 18 s each on one H100.", "HSE06 relaxation in our DFT code (183 atoms): 453 s on 16 vCPUs (AMD EPYC).", "HSE06 single point with a search for lower states in our DFT code (183 atoms): 909 s on 16 vCPUs (AMD EPYC).", "HSE06 relaxation in our DFT code, 7 runs (184 to 367 atoms): 21 to 131 s each on one H100.", "HSE06 single point with a search for lower states in our DFT code, 5 runs (184 atoms): 35 to 156 s each on one H100.", "HISS single point with a search for lower states in our DFT code, 3 runs (184 atoms): 62 to 222 s each on one H100.", "HISS single point with a search for lower states in our DFT code (183 atoms): 1,029 s on 16 vCPUs (AMD EPYC).", "TASK single point with a search for lower states in our DFT code, 3 runs (184 atoms): 15 to 19 s each on one H100.", "TASK single point with a search for lower states in our DFT code (183 atoms): 193 s on 16 vCPUs (AMD EPYC).", "HSE06 relaxation in our DFT code (366 atoms): 61 s on one H200."]}